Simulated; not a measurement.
{"formula": "Ca2NiCu", "space_group": "P2_1/m", "property": "plasma frequency and Fermi velocity", "method": {"name": "r²SCAN", "program": "The DFT code and BoltzTraP2 26.3.1", "known_error": "In our tests on 28 metals, its plasma frequencies missed the measured ones by 13% in the median and were mostly too high, most of all in the magnets Fe and FeSn, at 1.7 and 2.6 times the measured."}, "notes": ["BoltzTraP2 interpolated the bands from 6510 irreducible k-points. The sums over the Fermi surface are at 300 K, without spin–orbit coupling. The plasma frequency is Drude's, unscreened. All electrons are taken to have one mean free path λ, which isn't calculated. Correlations that make electrons heavier are left out."], "values": {"plasma_frequency_eV": 3.79, "rms_fermi_velocity_1e5_m_per_s": 5.53, "resistivity_times_mean_free_path_1e-16_ohm_m2": 19.9, "lowest_plasma_frequency_eV": 2.6, "highest_plasma_frequency_eV": 4.88, "resistivity_times_mean_free_path_along_best_axis_1e-16_ohm_m2": 11.9, "resistivity_times_mean_free_path_along_worst_axis_1e-16_ohm_m2": 41.9}, "structure": {"cell": {"a": 5.72, "b": 4.079, "c": 8.173, "beta": 109.43}, "sites": [["Ca", "2e", 0.2049, 0.25, 0.4244], ["Ca", "2e", 0.7185, 0.25, 0.934], ["Ni", "2e", 0.1714, 0.25, 0.7763], ["Cu", "2e", 0.6606, 0.25, 0.2796]], "relaxed_in": "r²SCAN", "starting_structure": "a calculated one from the Alexandria database"}, "ground_state": {"method": "r²SCAN", "program": "dft", "energy_above_hull_meV_per_atom": 27, "magnetic_order": "none"}, "notes_on_the_results": {"notes": ["The plasma frequency is 4.88 eV along b, 3.53 along [101] and 2.60 at 20° from [10−1], with a root mean square of 3.79. On their own k-mesh, these sums have 0.40 states per eV and atom at the Fermi level.", "The resistivity times λ is 11.9 × 10⁻¹⁶ Ω m² along b, 23.3 at 3° from [101] and 41.9 at 18° from [10−1], with a harmonic mean of 19.9."]}, "run_times": {"this_property": ["r²SCAN single point with band energies, 14 runs (8 atoms, 240 k-points): from 11 s (bands at 126 k-points) to 40 s (bands at 320 k-points) on 16 vCPUs (AMD EPYC), summing to 6.0 min.", "BoltzTraP2, band interpolation and Boltzmann transport, 4 runs (8 atoms, 5 bands): from 4 s (126 irreducible k-points) to 23 s (2,358 irreducible k-points) on 4 vCPUs (Intel Xeon), summing to 37 s.", "BoltzTraP2, band interpolation and Boltzmann transport (8 atoms, 5 bands, 6,510 irreducible k-points): 96 s on 32 vCPUs (AMD EPYC).", "Together these used 2.5 vCPU-hours."]}}